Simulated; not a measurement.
{"formula": "V4GaAl", "space_group": "P4/mmm", "property": "optical response and colour of a metal", "method": {"name": "r²SCAN", "program": "dft", "known_error": "In our tests on 21 metals, its reflectance near 633 nm missed the measured one by 4 percentage points in the median, but by 19 to 28 in copper, TiN and AuAl₂, and in an earlier test by 38 in VN."}, "notes": ["The spectrum is that of independent particles, without local fields or spin–orbit coupling. The free electrons' damping isn't calculated, but taken as 0.1 eV. The transitions between bands are smeared by 0.1 eV, and their lifetimes, which would smooth peaks and dips, are left out.", "A reflectance is a flat surface's at normal incidence, and the colour is that of its mirror reflection in daylight. They and ε are means over polarisations. The film is free-standing and has that mean ε, and the sunlight is AM1.5G. The sphere is far smaller than the wavelength, and a value for a range is a mean over photon energy. The dip is the lowest clear local minimum from 390 to 750 nm, and its place is only rough.", "These are the figures of the magnetic order that is given, and can change much with that order. The plasma energy and colour can be far off if the moments are false.", "The lowest plasmon is taken as the first energy at which ε₁ rises through zero with an ε₂ under 2, or under 5 if that zero is sharp. The strongest peak of energy loss can lie far higher. Over 8 eV ε₁ often grazes zero, so the plasmon can be many eV wide, and another zero could have counted. Its energy hasn't been tested against measurement."], "caution": "The crystal's structure or ground state is in some doubt; see the notes after the results.", "values": {"unscreened_plasma_energy_of_free_electrons_eV": 3.12, "least_unscreened_plasma_energy_over_polarisations_eV": 1.14, "polarisation_of_plasmon_and_onset": "across c", "lowest_plasmon_eV": 18.62, "interband_onset_eV": null, "reflectance_percent": {"450 nm": 54, "550 nm": 53, "633 nm": 51, "650 nm": 51}, "permittivity_at_633_nm": {"ε1": 11, "ε2": 23}, "dip_in_reflectance": {"wavelength_nm": 660, "reflectance_percent": 51}, "interband_ε2": {"0.5 eV": 15, "0.75 eV": 27, "1 eV": 30, "1.25 eV": 28, "1.5 eV": 28, "2 eV": 23, "3 eV": 23, "5 eV": 8.6}, "colour_CIELAB": {"L*": 78, "a*": -2, "b*": -2, "C*": 3}, "sunlight_absorbed_by_an_opaque_piece_percent": 45, "daylight_through_a_10_nm_film_percent": 17, "width_of_hyperbolic_range_eV": 0.09, "absorption_of_a_small_sphere_in_water_um2_per_um3": {"400 to 700 nm": 9.2, "700 to 1350 nm": 3.9}, "mean_interband_ε2_from_800_to_2500_nm": 27}, "structure": {"cell": {"a": 3.138, "c": 8.552}, "sites": [["V", "2g", 0, 0, 0.319], ["V", "2h", 0.5, 0.5, 0.175], ["Ga", "1a", 0, 0, 0], ["Al", "1d", 0.5, 0.5, 0.5]], "relaxed_in": "r²SCAN", "starting_structure": "a calculated one from the Open Quantum Materials Database"}, "ground_state": {"method": "r²SCAN", "program": "dft", "energy_above_hull_meV_per_atom": 65, "magnetic_order": "antiferromagnetic"}, "notes_on_the_results": {"notes": ["The free electrons' plasma energy is 3.12 eV (3.7 across c and 1.1 along c). The plasmon is given for light polarised across c, where the crystal conducts best. That polarisation's ε₁ first rises through zero at 0.55 eV, but with an ε₂ of 30 that is too damped to count as a plasmon. The lowest zero that is sharp, or has little loss, is the plasmon at 18.62 eV.", "Up to 8 eV, the mean ε₂ of the transitions between bands has local peaks of 30 at 1.0 eV, 27 at 2.4 eV, 8.6 at 6.0 eV and 8.5 at 7.0 eV. For light polarised across c, the ε₂ of the transitions between bands is already over 1 at 0.3 eV, the lowest energy that is looked at, so no onset is given. A clear window, in which it stays under 1 just above the plasmon, is looked for only where the plasmon lies under 5 eV.", "The absorption of a small sphere of it in water has no strong, clear peak between 0.5 and 5 eV, but rises to 61 μm² per μm³ by 5 eV. The sphere's plasmon needs ε₁ near −3.5 and a small ε₂.", "From 0.31 eV to 0.40 eV the crystal is hyperbolic: ε₁ is negative for one polarisation and positive for another, and in both larger in size than ε₂. The loss matters least at 0.33 eV, where ε is −77 + 54i across c and 18 + 11i along c. Its lower end is set by the positive ε₁, and just beyond it ε is 14 + 15i along c. Its upper end is set by the negative ε₁, and just beyond it ε is −36 + 37i across c.", "The remaining notes are on the crystal's structure and ground state.", "DFT often gives a metal weak moments that the real one lacks, so this one's may not be real."]}, "run_times": {"this_property": ["r²SCAN single point with independent-particle optics (6 atoms, 968 k-points, 484-point k-mesh for the optics, 82 bands, k·p interpolation between the k-points, spin-polarised): 1.8 min on 4 vCPUs (AMD EPYC)."]}}